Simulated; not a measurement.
{"formula": "CaMn2SnO6", "space_group": "R3", "property": "refractive index and optical absorption", "method": {"name": "r²SCAN+U by independent particles, moved to HSE06's gap, without excitons, local fields, phonons or spin–orbit coupling", "program": "dft", "known_error": "We have no test on magnets, and in our tests on 54 other crystals with direct gaps over 1.2 eV, it missed the refractive index measured below the gap by 3% on average."}, "notes": ["In a magnet one shift for all transitions is crude, and those within an ion's own shell, which colour many such crystals, are missing.", "The onsets share the error of HSE06's gap. In our tests on 44 magnetic insulators of 3d metals, HSE06 missed the measured gap, mostly an edge of absorption, by 0.7 eV on average, and was usually too wide.", "Coordinates of k are in the reciprocal axes of the conventional cell.", "The remaining notes are on the crystal's structure and ground state.", "In our tests on oxides, the gap in r²SCAN with a U missed measured ones by 0.5 eV on average, and was about as often too wide as too narrow.", "r²SCAN+U can choose the wrong magnetic order, or give one to a crystal that really has none."], "values": {"refractive_index_at_long_wavelengths": 2.48, "electronic_permittivity": 6.14, "refractive_index_at_589_nm": 3.27, "refractive_index_at_589_nm_by_polarisation": {"across c": 3.24, "along c": 3.37}, "birefringence_at_long_wavelengths": 0.037, "birefringence_at_589_nm": 0.131, "abbe_number": null, "onset_of_direct_absorption_at_1_per_μm_eV": 1.88, "onset_above_band_gap_eV": 0.25, "onset_of_direct_absorption_at_10_per_μm_eV": 1.94, "direct_absorption_at_589_nm_per_μm": 19, "efficiency_of_an_ideal_solar_cell_0.5_μm_thick_by_direct_absorption_percent": 21.2}, "structure": {"cell": {"a": 5.279, "c": 14.462}, "sites": [["Ca", "3a", 0, 0, 0], ["Mn", "3a", 0, 0, 0.213], ["Mn", "3a", 0, 0, 0.7265], ["Sn", "3a", 0, 0, 0.5197], ["O", "9b", 0.0372, 0.365, 0.7952], ["O", "9b", 0.0766, 0.7392, 0.2825]], "relaxed_in": "r²SCAN+U (U = 1.7 eV on Mn)", "starting_structure": "a calculated one from the Alexandria database"}, "ground_state": {"method": "r²SCAN+U", "program": "dft", "energy_above_hull_meV_per_atom": 58, "magnetic_order": "ferromagnetic"}, "notes_on_the_results": {"notes": ["Every transition is moved up by 0.83 eV, which makes the least direct gap 1.88 eV, as in HSE06. The band gap in HSE06 is 1.64 eV, and without phonons nothing is absorbed between the two.", "The transition across r²SCAN+U's least direct gap, at a point near k = (0.48, 0.04, 0.52), is weak: its Kane energy 2|p|²/m is 0.43 eV, as a mean over polarisations (0.49 across c and 0.31 along c). The first transition at that point whose mean Kane energy is 1 eV or more lies 0.31 eV higher. But absorption is strong just above that gap, so the transition across the least direct gap doesn't describe the edge.", "Up to 9 eV, the mean ε₂, smoothed, has peaks of 9.1 at 2.3 eV and 3.8 at 6.3 eV.", "Light of 589 nm lies above the direct gap, so the index there is the real part of a complex one, which we haven't tested and which can change fast with the wavelength. The mean index doesn't rise from 656 nm to 486, where it is 3.53 and 2.21, so it has no Abbe number.", "Sunlight (AM1.5G) offers 24.5 mA/cm² above the band gap of 1.64 eV, of which a film 500 nm thick on a mirror, with no reflection at its front, absorbs 17.4 by direct transitions. With only the radiative loss of a perfect absorber with that gap, a film's efficiency would be 21.2%."]}, "run_times": {"this_property": ["HSE06 single point with band energies (10 atoms, 4×4×4 k-mesh, bands at 2 k-points, spin-polarised): 37 s on 16 vCPUs (Intel Xeon).", "r²SCAN+U single point with independent-particle optics, 2 runs (10 atoms, 400 k-points, spin-polarised): 29 s (1 k-point for the optics, 29 empty bands) and 2.4 min (43 empty bands) on 16 vCPUs (AMD EPYC).", "Together these used 55 vCPU-minutes."]}}